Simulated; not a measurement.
{"formula": "ZrNBr", "space_group": "R-3m", "property": "point defect", "of": {"defect": "interstitial Zr"}, "method": {"name": "r²SCAN+rVV10 supercell at one k-point, searched from several starting structures in PBEsol, relaxed in VASP, given its energies by single points in our DFT code, corrected for its size, and set against HSE06's band edges", "program": "VASP 6.6.1 for the supercells' structures, with our DFT code for their energies, our DFT code for the band edges and the permittivity, and pydefect 0.10.1 for the correction", "known_error": "This sort of defect wasn't checked systematically, but donors' levels deeper than 0.1 eV were 0.4 eV from measured ones on average, and anion vacancies' 0.6 eV; formation energies were 0.5 eV off for Schottky and Frenkel pairs, nearly all in halides, and a like calculation of neutral oxygen vacancies was 0.8 eV off. All those tests but the oxygen vacancies' had VASP's energies for the supercells, and not our DFT code's. The cells weren't relaxed again in our DFT code, which would usually change the energies only slightly. A capture's relaxation and emission peak are more sensitive to that."}, "notes": ["Charges from +4 to 0 were calculated, in a supercell of 48 atoms whose images lie 9.6 Å apart. There, at one mean-value k-point, away from Γ, VASP relaxed 14 defect structures with PBEsol, and then, with r²SCAN+rVV10, the best at each charge that the defect held. A relaxation stops, often at its first step in the second functional, once it is predicted to gain under 4 meV more in the first or 8 meV in the second, and that gain is counted. One that runs out of steps may have up to 50 meV left. The size correction (after Kumagai and Oba) uses a static permittivity of 5.9 to 14.4 by axis.", "The remaining notes are on the crystal's structure and ground state.", "The gap in r²SCAN+rVV10 is typically 20 to 30% too narrow, by our tests."], "caution": "Some of these results are doubtful; see the notes after them.", "values": {"host_band_gap_eV": 2.37, "stable_charges": [4, 3, 2, 1], "further_charges_may_be_stable": true, "transition_levels": [{"charges": "+4/+3", "above_valence_band_eV": 0.89, "below_conduction_band_eV": 1.48}, {"charges": "+3/+2", "above_valence_band_eV": 2.0, "below_conduction_band_eV": 0.36}, {"charges": "+2/+1", "above_valence_band_eV": null, "below_conduction_band_eV": null}], "formation_energy_with_fermi_level_at_valence_band_top_eV": {"+4": -4.02, "+3": -3.13, "+2": -1.13, "+1": null}, "formation_energy_with_fermi_level_in_mid_gap_eV": 0.41, "growth_for_these_energies": {"favours_the_defect": "most", "chemical_potentials_from_elements_at_0_K_eV": {"Zr": -1.07}, "in_equilibrium_with": ["solid ZrBr₃", "solid ZrN from our own calculations"]}, "opposite_growth": {"chemical_potentials_from_elements_at_0_K_eV": {"Zr": -3.72}, "in_equilibrium_with": ["Br₂ gas at 1000 K and 1 bar", "N₂ gas at 1000 K and 1 bar"], "adds_to_formation_energy_eV": 2.66}, "unpaired_electrons": {"+4": 0, "+3": 1, "+2": 2}, "capture_of_a_carrier": {"charge_before": 4, "captures": "electron", "zero_phonon_line_eV": 1.48, "relaxation_energy_eV": null, "mean_phonon_energy_meV": null, "huang_rhys_factor": null, "classical_barrier_to_nonradiative_capture_eV": null, "emission_peak_if_radiative_eV": null, "emission_width_at_300_K_eV": null}}, "structure": {"cell": {"a": 3.641, "c": 29.342}, "sites": [["Zr", "6c", 0, 0, 0.1224], ["N", "6c", 0, 0, 0.1961], ["Br", "6c", 0, 0, 0.3884]], "relaxed_in": "r²SCAN+rVV10", "starting_structure": "a calculated one from the Materials Project"}, "ground_state": {"method": "r²SCAN+rVV10", "program": "our DFT code", "energy_above_hull_meV_per_atom": 0, "magnetic_order": "none"}, "notes_on_the_results": {"notes": ["Aligned by the mean electrostatic potential, HSE06's valence-band top lies 0.40 eV below r²SCAN+rVV10's, and its conduction-band bottom 0.24 eV above r²SCAN+rVV10's, whose gap is 1.73 eV with the supercell's settings. Unless it is said below, a deep level stays put while those edges move, so its depth changes by that edge's shift.", "The formation energies and levels are from single points in our DFT code with r²SCAN+rVV10, at the same k-point, on the structures that VASP relaxed: the perfect cell's and the defect's at charges of +4, +3, +2 and 0. The elements' energies are our DFT code's too, as the chemical potentials are. The structures, the spins, the orbitals that decide which states count, the band masses and the relaxation that follows a capture are VASP's. So are r²SCAN's own gap and band edges above.", "The level (+2/+1) isn't given: a further electron may well be held like the one before it, but this method can't show how deeply. It isn't known whether the defect can turn negative. At a charge of +2 the electron has a wide orbital made of the band's own states, so that electron's energy is counted from the conduction-band bottom, and moves with it from r²SCAN to HSE06.", "At a charge of +4, it has 6 Br at 2.60 Å. At a charge of +3, with one unpaired electron and 88% of the atoms' spin on one Zr, it has 6 Br at 2.65 Å. At a charge of +2, with two unpaired electrons and 58% of the atoms' spin on one Zr, it has 6 Br at 2.67 Å.", "From its element at 0 K, whatever else that would form, it costs 1.07 eV less.", "At a charge of +4 the defect can capture an electron from the conduction-band bottom, which frees 1.48 eV. The energy that the atoms then give to phonons is uncertain, since before they move the captured carrier may lie partly in a band, so it isn't given, and nor is what follows from it. Any error in HSE06's gap passes into these energies. Transitions within Zr's own d or f shells weren't calculated.", "Where Zr has a partly filled d or f shell, its levels are less sure, since r²SCAN misplaces such a shell. At a charge of 0 a state with two unpaired electrons lay lowest in PBEsol, but had some of its charge in a band. So the one that was kept, with no unpaired electrons, may be an excited state, and that charge more stable than it seems.", "Whether a charge more negative than +1 is stable isn't known, since that turns on an energy that this method can't give.", "These numbers aren't settled, and are only for information. With the Fermi level at the valence-band top, the formation energy came out at 0.98 eV or less at a charge of +1 and 3.25 eV or less at 0. A bound isn't a run's energy, but that of the next charge with a weakly bound carrier added.", "Br₂ and N₂ are taken as no richer than at 1000 K and 1 bar, and all else is at 0 K. With the Fermi level less than 1.04 eV above the valence-band top its energy is below zero, so it would form until it had pushed the Fermi level back.", "The size correction reaches 3.3 eV, so the energy at a charge of +4 and +3 is less sure. Each charge's spin was chosen at a k-point that splits degenerate levels, and in PBEsol unless another came close there, so a higher one may be the true one. Only its likeliest places were calculated, so a lower one may have been missed. Only the nearest neighbours are listed, so longer bonds may be left out."]}, "run_times": {"this_property": ["Our DFT code, r²SCAN single point, 2 runs (6 atoms): 6 s (100 k-points) and 9 s (432 k-points) on 4 vCPUs (AMD EPYC).", "Our DFT code, r²SCAN single point with band energies, 2 runs (6 atoms, 100 k-points): 7 s (bands at 33 k-points) and 8 s (bands at 81 k-points) on 4 vCPUs (AMD EPYC).", "Our DFT code, HSE06 single point with band energies (6 atoms, 100 k-points, bands at 1 k-point): 21 s on 16 vCPUs (AMD EPYC).", "Our DFT code, r²SCAN single point with band energies (6 atoms, 169 k-points, bands at 4 k-points): 6 s on 4 vCPUs (AMD EPYC).", "Our DFT code, r²SCAN DFPT Γ-point phonons, permittivity and Born charges with their ground state (6 atoms, 169 k-points, further k-points of its own for the field's response): 14 s on 16 vCPUs (AMD EPYC).", "pydefect, finite-size charge corrections, 17 runs: 2 to 3 s each on 4 vCPUs (AMD EPYC), summing to 35 s.", "Our DFT code, r²SCAN+rVV10 single point, 5 runs (1 k-point): from 13 s (48 atoms) to 42 s (49 atoms, spin-polarised, charged cell) on 4 vCPUs (Intel Xeon), summing to 2.2 min.", "Our DFT code, r²SCAN+rVV10 single point with band energies (6 atoms, 169 k-points, bands at 4 k-points): 4 s on 4 vCPUs (Intel Xeon).", "Its runs, timed or not, include those on the perfect crystal, and any on an element, but not those behind its hull of competing phases."]}}